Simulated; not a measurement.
{"property": "binding energies and charge levels of a defect pair", "host": "monoclinic ZrO₂", "formula": "ZrO2", "space_group": "P2_1/c", "defect": "Si on a site of Zr next to Sr on a site of Zr", "symbol": "Si_Zr–Sr_Zr", "method": "The defects' values and the gaps are calculated by DFT, and not measured. The main ones are the hybrid HSE06's, with PBE0's and r²SCAN's beside them where those were obtained. The program is the DFT code, a plane-wave PAW code, at 420 eV, with one mean-value k-point in each supercell. In every functional the cell is held at r²SCAN's lattice, and the host's sites and the distances between them are r²SCAN's. At each charge r²SCAN relaxed many starts in the small cell (sites, bonds made or broken, spins and random moves), and the best of those in the main cell. HSE06 then relaxed the best few at the charges that might be stable, with further starts where a carrier might settle on one atom. PBE0, whose gap is wider, relaxed HSE06's lowest states again. Charged cells have Kumagai and Oba's correction (Phys. Rev. B 89, 195205), by our own code, with the static permittivity. Band edges are the perfect crystal's in the same functional, a hybrid's from a coarse mesh plus r²SCAN's change to a fine one, and they aren't shifted to the measured gap. A hybrid's band edges have the atoms where its own relaxed perfect supercell has them. As a check of the size, r²SCAN's lowest structures were relaxed again in the large cell. There is no spin–orbit coupling, dispersion term or vibrational energy. Each run's spin is collinear and fixed. Open shells with no net spin were tried only on dangling bonds in a covalent crystal, or where some moments had turned over by themselves. Holes on separate anions were mostly tried only with parallel spins, so their net spin is undecided.", "known_error": "Against 60 measured levels of pairs, most of them in Si and none a deep one in an oxide, this method's HSE06 missed by 0.09 eV on average and by at most 0.42, so close levels or spins may be in the wrong order, and 14 of the 60 came out metastable or at or beyond a band's edge. Against 18 measured binding energies HSE06 missed by 0.21 eV on average and by at most 0.74, nearly always binding too strongly. Other functionals' values weren't checked against measurements. Levels in wide-gap oxides and nitrides are probably less sure, since they move with the share of exact exchange. The large cell moved about 95% of r²SCAN's levels and bindings by 0.09 eV or less, though it tends to move a layered host's further. Searching 61 defects again, with three times the random moves, found a lower state in HSE06 for 5 of them, by 0.2 to 0.5 eV, and at 7 of 183 stable charges.", "definitions": "The two parts are nearest neighbours of their kinds of site, and an interstitial lies beside its partner or on an atom beside it. A binding energy is the separate parts' energy less the pair's, so it's positive where they attract. At a fixed charge the parts share it in the cheapest way that their counted states allow, which may leave a hole (h⁺) or an electron (e⁻) to the crystal. At a given Fermi level each has its own stable charge, and electrons come and go at that level. A neutral defect is the lowest of its neutral state and its charged ones with their carriers given to the crystal, at the band's edge or self-trapped. Each charge has the lowest sites, shape and spin that were found for it, so a level may join states on unlike sites. Levels are thermodynamic. Stable charges, structures and unlabelled values are HSE06's. A level at or just beyond an edge is of a localised state, and may lie inside the real gap, above all where HSE06's is too narrow. Another functional's values are for the same charges, from its own valence band, and may lie outside its own gap. They're left out where no such state was obtained in it, or its lowest isn't counted. A state isn't counted if a carrier has over 30% of its weight spread on the far half of the atoms, so shallow, hydrogen-like levels are missing, and such a donor or acceptor shows as charged across the gap. Nor is one in which the host breaks down at an extreme charge, by joining its anions with more holes than the parts bring or by further atoms leaving their sites, though most that have a milder charge's shape do count, as do most pairs with v_O at +2. Such states weren't searched in full. A state's energy is its cell's less the perfect cell's, with its electrons exchanged at the valence band's top and no reservoir for its atoms. Its nearest atoms are in Å from its middle. An atom's moment is the spin in its share of the cell, which can be a neighbour's dangling bond's. A small v is a vacancy.", "notes_with_values_in_HSE06_unless_they_name_another_method": ["Some of these results are doubtful; see the notes after them."], "band_gap_eV": {"HSE06": 5.29, "PBE0": 6.04, "r2SCAN": 4.16}, "binding_energies": {"at_fixed_charge": [{"reaction": "Si_Zr(0) + Sr_Zr(0) → Si_Zr–Sr_Zr(0)", "binding_eV": {"HSE06": 1.49, "PBE0": 1.51, "r2SCAN": 1.62, "r2SCAN_in_the_large_cell": 1.57}}, {"reaction": "Si_Zr(0) + Sr_Zr(-2) → Si_Zr–Sr_Zr(-2)", "binding_eV": {"HSE06": 0.88, "PBE0": 0.88, "r2SCAN": 0.89, "r2SCAN_in_the_large_cell": 0.85}}], "by_fermi_level_in_HSE06": [{"fermi_level": "the host's own trapped hole's", "reaction": "Si_Zr(+1) + Sr_Zr(+2) + 3 e⁻ → Si_Zr–Sr_Zr(0)", "doubt": "Undecided, since in HSE06 it would move by -0.4 eV with the rearranged states that aren't counted.", "binding_eV": {"HSE06": 0.56}}, {"fermi_level": "mid-gap", "reaction": "Si_Zr(0) + Sr_Zr(-2) → Si_Zr–Sr_Zr(-2)", "binding_eV": {"HSE06": 0.88}}, {"fermi_level": "the conduction band's bottom", "reaction": "Si_Zr(-2) + Sr_Zr(-2) → Si_Zr–Sr_Zr(-2) + 2 e⁻", "binding_eV": {"HSE06": -0.06}}], "between_neutral_defects_in_HSE06": {"binding_eV": {"HSE06": 1.49}, "with_their_carriers_in_the_crystal": []}}, "stable_charges_in_HSE06": [0, -2], "charge_transition_levels": [{"transition": "(0/-2)", "above_valence_band_eV": {"HSE06": 1.62, "PBE0": 2.01, "r2SCAN": 0.89, "r2SCAN_in_the_large_cell": 0.89}, "below_conduction_band_in_HSE06_eV": 3.67}], "levels_of_metastable_charges_between": [{"transition": "(0/-1)", "above_valence_band_eV": {"HSE06": 1.9, "r2SCAN": 0.93}, "below_conduction_band_in_HSE06_eV": 3.39}, {"transition": "(-1/-2)", "above_valence_band_eV": {"HSE06": 1.35, "r2SCAN": 0.84}, "below_conduction_band_in_HSE06_eV": 3.94}], "parts_alone": {"Si_Zr": {"stable_charges_in_HSE06": [1, 0, -1, -2], "charge_transition_levels": [{"transition": "(+1/0)", "above_valence_band_eV": {"HSE06": 0.79, "PBE0": 1.18, "r2SCAN": 0.15, "r2SCAN_in_the_large_cell": 0.14}, "below_conduction_band_in_HSE06_eV": 4.5}, {"transition": "(0/-1)", "above_valence_band_eV": {"HSE06": 4.77, "PBE0": 5.15, "r2SCAN": 3.94, "r2SCAN_in_the_large_cell": 3.98}, "below_conduction_band_in_HSE06_eV": 0.51}, {"transition": "(-1/-2)", "above_valence_band_eV": {"HSE06": 4.86, "PBE0": 5.26, "r2SCAN": 4.2, "r2SCAN_in_the_large_cell": 4.2}, "below_conduction_band_in_HSE06_eV": 0.42}]}, "Sr_Zr": {"stable_charges_in_HSE06": [2, 0, -2], "charge_transition_levels": [{"transition": "(+2/0)", "above_valence_band_eV": {"HSE06": 0.38, "PBE0": 0.76}, "below_conduction_band_in_HSE06_eV": 4.9}, {"transition": "(0/-2)", "above_valence_band_eV": {"HSE06": 1.31, "PBE0": 1.7, "r2SCAN": 0.52, "r2SCAN_in_the_large_cell": 0.53}, "below_conduction_band_in_HSE06_eV": 3.97}], "levels_of_metastable_charges_between": [{"transition": "(+2/+1)", "above_valence_band_eV": {"HSE06": 0.56, "PBE0": 0.94}, "below_conduction_band_in_HSE06_eV": 4.73}, {"transition": "(+1/0)", "above_valence_band_eV": {"HSE06": 0.21, "PBE0": 0.58, "r2SCAN": -0.39, "r2SCAN_in_the_large_cell": -0.35}, "below_conduction_band_in_HSE06_eV": 5.08}, {"transition": "(0/-1)", "above_valence_band_eV": {"HSE06": 1.55, "PBE0": 1.93, "r2SCAN": 0.61, "r2SCAN_in_the_large_cell": 0.63}, "below_conduction_band_in_HSE06_eV": 3.74}, {"transition": "(-1/-2)", "above_valence_band_eV": {"HSE06": 1.08, "PBE0": 1.46, "r2SCAN": 0.42, "r2SCAN_in_the_large_cell": 0.43}, "below_conduction_band_in_HSE06_eV": 4.21}]}}, "states": [{"method": "HSE06", "charge": 0, "stable_for_fermi_levels_eV": [0.0, 1.62], "net_spin_μB": 0, "structure": "One O lies between the sites, with 1 O at 1.44 Å, 1 Si at 1.81 Å, 2 Zr at 2.44 to 2.89 Å and 1 Sr at 2.99 Å. One Si lies 0.57 Å from a 7-fold site of Zr, with 5 O at 1.65 to 1.81 Å. One Sr lies 0.31 Å from a 7-fold site of Zr, with 7 O at 2.28 to 2.99 Å. A 3-fold site of O is empty, 1.22 Å from the O, 2.48 Å from the Si and 1.78 Å from the Sr.", "energy_eV": {"HSE06": 4199.563}, "of_which_Kumagai_Oba_correction_eV": 0, "nearest_atoms": ["O 0.94 0.10 0.36", "Si 0.90 1.62 -0.63", "Sr -1.67 -1.30 -0.03", "O 2.08 -0.02 1.23", "O -0.63 2.24 -0.63", "O 1.97 2.54 -1.60", "O 1.63 2.45 0.80", "O 0.35 0.54 -1.98", "O -0.66 -3.22 -0.74", "O -2.67 0.17 -1.52", "Zr 0.62 -1.18 2.42", "O -1.04 -2.17 2.10", "O -3.11 0.19 1.29", "O -3.08 -2.60 -1.71", "O -3.52 -2.67 1.11", "O 2.82 -0.14 -1.53", "O -0.58 0.44 2.90", "Zr 3.27 -1.55 -0.06", "O 1.66 -2.61 1.02"], "next_state_found": {"method": "HSE06", "higher_by_eV": {"HSE06": 0.03}, "net_spin_μB": 0, "structure": "One O lies between the sites, with 1 O at 1.44 Å, 1 Si at 1.80 Å, 1 Zr at 2.40 Å and 1 Sr at 2.81 Å. One Si lies 0.66 Å from a 7-fold site of Zr, with 5 O at 1.67 to 1.87 Å. One Sr lies 0.41 Å from a 7-fold site of Zr, with 8 O at 2.28 to 3.02 Å. A 3-fold site of O is empty, 1.34 Å from the O, 2.62 Å from the Si and 1.67 Å from the Sr."}}, {"method": "HSE06", "charge": -1, "stable_for_fermi_levels_eV": null, "net_spin_μB": 1, "structure": "One Si lies 0.55 Å from a 7-fold site of Zr, with 4 O at 1.62 to 1.69 Å. One Sr lies 0.33 Å from a 7-fold site of Zr, with 8 O at 2.27 to 3.05 Å. Those two atoms are 3.11 Å apart. Its largest moments, in μB, are 0.67 on O and 0.30 on O.", "energy_eV": {"HSE06": 4201.459}, "of_which_Kumagai_Oba_correction_eV": 0.216}, {"method": "HSE06", "charge": -2, "stable_for_fermi_levels_eV": [1.62, 5.29], "net_spin_μB": 0, "structure": "One Si lies 0.89 Å from a 7-fold site of Zr, with 4 O at 1.61 to 1.68 Å. One Sr lies on a 7-fold site of Zr, with 7 O at 2.26 to 2.55 Å. Those two atoms are 3.99 Å apart.", "energy_eV": {"HSE06": 4202.805}, "of_which_Kumagai_Oba_correction_eV": 0.577, "nearest_atoms": ["Si 1.15 -1.58 -0.42", "Sr -1.15 1.58 0.42", "O 0.29 -0.22 -0.41", "O 0.53 -2.57 0.72", "O 0.59 -2.09 -1.90", "O 2.74 -2.00 -0.76", "O 0.64 2.85 0.96", "O -2.08 3.21 -1.05", "O -0.44 0.87 2.59", "O -2.44 0.43 -1.29", "O -2.97 0.37 1.58", "O -2.51 3.26 1.77", "Zr -0.91 -0.59 -2.22", "Zr 2.07 -3.31 -2.66", "O 2.88 -2.22 1.91", "O 2.89 0.72 -1.25"], "next_state_found": {"method": "HSE06", "higher_by_eV": {"HSE06": 0.06}, "net_spin_μB": 0, "structure": "One Si lies 0.57 Å from a 7-fold site of Zr, with 4 O at 1.62 to 1.69 Å. One Sr lies on a 7-fold site of Zr, with 7 O at 2.28 to 2.56 Å. Those two atoms are 3.06 Å apart."}}, {"method": "HSE06", "charge": -3, "stable_for_fermi_levels_eV": null, "net_spin_μB": 1, "structure": "One Sr lies 0.31 Å from a 7-fold site of Zr, with 7 O at 2.29 to 2.56 Å. One Si lies 0.61 Å from a 7-fold site of Zr, with 4 O at 1.62 to 1.70 Å. Those two atoms are 3.50 Å apart. Its largest moments, in μB, are 0.29 on Zr and 0.23 on Zr.", "energy_eV": {"HSE06": 4208.207}, "of_which_Kumagai_Oba_correction_eV": 1.024}, {"method": "HSE06", "charge": -4, "stable_for_fermi_levels_eV": null, "net_spin_μB": 0, "structure": "One Si lies 0.58 Å from a 7-fold site of Zr, with 3 O at 1.69 to 1.83 Å. One Sr lies on a 7-fold site of Zr, with 7 O at 2.28 to 2.51 Å. Those two atoms are 3.76 Å apart.", "energy_eV": {"HSE06": 4213.503}, "of_which_Kumagai_Oba_correction_eV": 1.742}], "search": {"charges_tried": [-6, -5, -4, -3, -2, -1, 0, 1], "r2SCAN_relaxations_in_the_small_cell": 429, "r2SCAN_relaxations_in_the_main_cell": 49, "HSE06_relaxations": 37}, "host_crystal": {"lattice": "relaxed in r²SCAN", "primitive_cell_Å": ["5.1540 0.0000 -0.0098", "0.0000 5.2256 0.0000", "-0.8618 0.0000 5.2606"], "atoms_Å": ["Zr 0.9036 0.2201 1.5249", "Zr 3.3885 5.0055 3.7259", "Zr 3.8195 2.8328 1.0956", "Zr 0.4727 2.3927 4.1552", "O -0.1904 3.8812 2.7459", "O 4.4826 1.3444 2.5049", "O 4.0516 1.2684 5.1352", "O 0.2405 3.9572 0.1156", "O 1.6574 0.8734 3.4432", "O 2.6348 4.3522 1.8076", "O 2.2039 3.4861 4.4379", "O 2.0883 1.7394 0.8129"], "static_permittivity_in_r2SCAN_xx_yy_zz": [22.5, 21.0, 16.8], "supercells": {"small": {"atoms": 72, "nearest_image_Å": 9.6}, "main": {"atoms": 144, "nearest_image_Å": 12.5, "matrix": [[-1, -2, -1], [1, -2, 1], [-2, 1, 1]], "k_point": [0.23, -0.23, 0.208]}, "large": {"atoms": 288, "nearest_image_Å": 16}}}, "notes_on_the_results": {"notes_with_values_in_HSE06_unless_they_name_another_method": ["The perfect crystal may itself gain by joining two O atoms where the Fermi level is near the valence band, so values there may be those of a metastable host.", "Si_Zr–Sr_Zr(0) has more of the host's atoms off their sites than at -2, so its further carriers may be held by the rearranged host as much as by the defect.", "Si_Zr–Sr_Zr(+1) has a state in which atoms of the host have joined or left their sites to take the further holes, which isn't counted. It would lie under the less positive charges for a Fermi level below 0.70 eV.", "Si_Zr(-2) has more electrons than such parts usually hold, near the conduction band, so some may be the host's own.", "Sr_Zr(+2) has more bonds between the host's anions than at -2, so its further holes may be held by the rearranged host as much as by the defect.", "Sr_Zr(0) has more of the host's atoms off their sites than at -2, so its further carriers may be held by the rearranged host as much as by the defect.", "Sr_Zr(+1) has a state in which atoms of the host have joined or left their sites to take the further holes, which isn't counted. It would lie under the less positive charges for a Fermi level below 0.84 eV.", "Sr_Zr(+2) has a state in which atoms of the host have joined or left their sites to take the further holes, which isn't counted. It would lie under the less positive charges for a Fermi level below 0.80 eV. The state that is given lies 0.84 eV above it.", "The search of Si_Zr–Sr_Zr went no further than +1, though its parts alone reach +3 in all, so near the valence band a level may be missing and the binding too weak.", "In HSE06 the host traps a hole by itself, 0.21 eV from the band's edge, so a further one that a defect holds no more than 0.05 eV deeper isn't counted."]}, "run_times": ["search of many r²SCAN relaxations, four at a time, in the small cell, 11 runs (72 atoms): 676 to 1,362 s each on 16 vCPUs (AMD EPYC).", "r²SCAN relaxation, in the main cell, 51 runs: 39 to 422 s each on 8 vCPUs (AMD EPYC).", "HSE06 band edges, in the primitive cell (12 atoms): 15 s on 32 vCPUs (AMD EPYC).", "r²SCAN band edges, in the primitive cell, 2 runs (12 atoms): 4 to 33 s each on 32 vCPUs (AMD EPYC).", "HSE06 relaxation, in the main cell, 38 runs: 6 to 27 s each on one H100.", "r²SCAN relaxation, in the large cell, 4 runs: 4 to 8 s each on one H100.", "PBE0 relaxation, in the main cell, 4 runs: 6 to 7 s each on one H100.", "PBE0 band edges, in the primitive cell (12 atoms): 13 s on 32 vCPUs (AMD EPYC).", "HSE06 band edges, in the primitive cell (12 atoms): 33 s on 16 vCPUs (Intel Xeon).", "PBE0 band edges, in the primitive cell (12 atoms): 25 s on 16 vCPUs (Intel Xeon)."]}